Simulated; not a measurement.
{"molecule": "PhOMe", "what": "The cross section and rate for the ionisation of anisole by electrons, with its polarisability, in the gas", "formula": "C7H8O", "smiles": "COc1ccccc1", "about": "Each species is calculated as one molecule in vacuum, in its lowest form found. Molecules are chosen to fill series, and some have never been made.", "series": ["The ions of the benzenes PhX, in the gas"], "method": {"structure": "The lowest form found of the neutral, a singlet, from starts that the learned potential OrbMol-v2 proposed. It was relaxed in ωB97X-D3(BJ), in PySCF.", "cross_section": "The binary-encounter-Bethe (BEB) model of Kim and Rudd (Phys. Rev. A 50, 3954), a formula with no fitted constant, on the binding and kinetic energies of Hartree–Fock orbitals from PySCF 2.15.1. Those are in def2-TZVP. The level with the largest share (97%) of the orbital that ωB97X-D3(BJ)'s ion lacks is moved to ωB97M-V's vertical ionisation energy, as is any that lies above that, and the others keep Hartree–Fock's energies, which are often too deep. The rates depend strongly on those levels, so they're rougher than the peak. It's the total over all the ions that a collision gives, but leaves out excitation followed by autoionisation. Orbitals of like energies are listed together.", "on_G₀W₀'s_levels": "The same sum, on ωB97X-D3(BJ)'s orbitals in that basis, with their binding energies from PySCF's G₀W₀ (density-fitted, by analytic continuation), and with no level moved. Each estimates a band of the photoelectron spectrum, without spin–orbit coupling, though beyond about 20 eV a real band often breaks up into satellites. Levels that DFT puts deeper than 40 eV only keep DFT's energies, and are marked so. A level's make-up is Löwdin's, in the free atoms' orbitals.", "dipole_and_polarisability": "ωB97M-V without its VV10 term, in PySCF, with all electrons in x2c-TZVPPall and diffuse functions. The polarisability is the electronic part alone, from the dipole in small static fields."}, "checks_against_measurements": ["On 13 measured peak cross sections of main-group molecules (etchants, CO2 and halides of Si, Ga, Ge and Sn), BEB on Hartree–Fock's levels is off by a mean of 1.54 Å² (20.6%), and it misses the limits that were set beforehand (20% in values, 50% in their differences, and 85% of those with the right sign). Its mean signed error is -9.8%, and its largest is 3.71 Å². Its differences between related molecules are 38% off, and 10 of the 11 that are clearly not zero have the right sign. On those 13, BEB on G₀W₀'s levels is off by 22.7%, and misses the limits too. On 7 more (alcohols, oxides of nitrogen and C2H2), which are too few to judge, the two are off by 12.5% and 20.6%, or 16.1% and 19.5% with a rough value for SiMe4.", "The rates, and the cross sections away from the peak, aren't checked.", "On 240 measured photoelectron bands up to 20 eV, of 50 small closed-shell molecules with no metal (matched in order), G₀W₀ is off by a mean of 0.24 eV (1.6%) and at most 1.0 eV, which passes the limit of 3% that was set beforehand. On 58 measured first bands of closed shells, many with heavy atoms, G₀W₀ is off by a mean of 0.15 eV (1.3%) and at most 0.5 eV, which passes the limit of 3% that was set beforehand. Radicals' aren't checked.", "On 16 measured polarisabilities (of hydrides, halides, three metallocenes and OsO4), ωB97M-V is off by a mean of 0.31 Å³ (3.6%), which passes the limit of 6% that was set beforehand, as do its trends. Its mean signed error is -2.2%, and its largest is 0.93 Å³. Its differences between related molecules are 11% off, and 23 of the 23 that are clearly not zero have the right sign."], "vertical_ionisation_energy_eV": {"ωB97M-V": 8.32, "PBE0-D3(BJ)": 8.23, "r²SCAN-D4": 8.15, "B2GP-PLYP-D3(BJ)": 8.38, "CCSD(T)": 8.45}, "Hartree–Fock_orbitals_[binding_eV,kinetic_eV,electrons]": [[8.5, 34.8, 2, "moved to the ionisation energy"], [9.2, 28.0, 2], [12.7, 38.3, 2], [13.1, 44.5, 2], [13.9, 40.9, 2], [14.2, 40.1, 2], [14.3, 30.6, 2], [15.6, 40.7, 2], [16.0, 34.7, 2], [16.8, 32.6, 2], [17.9, 39.0, 6], [19.5, 34.7, 2], [21.9, 42.5, 2], [22.6, 39.1, 2], [25.5, 42.5, 2], [27.6, 43.3, 4], [31.1, 40.5, 2], [38.3, 68.2, 2], [306.1, 435.9, 14], [560.1, 794.4, 2]], "BEB_cross_section_Å²": {"10 eV": 0.465, "12 eV": 1.2, "15 eV": 2.53, "20 eV": 5.61, "30 eV": 10.7, "50 eV": 15.3, "70 eV": 16.4, "100 eV": 16.1, "200 eV": 13.0, "500 eV": 7.7, "1000 eV": 4.69}, "its_peak": {"eV": 78, "Å²": 16.4}, "BEB_rate_coefficient_for_Maxwellian_electrons_m³_per_s": {"kT = 2 eV": {"value": 6.1e-16, "with_the_methods'_highest_and_lowest_ionisation_energies": [5.8e-16, 6.5e-16]}, "kT = 3 eV": {"value": 3.9e-15, "with_the_methods'_highest_and_lowest_ionisation_energies": [3.8e-15, 4.1e-15]}, "kT = 5 eV": {"value": 2.2e-14, "with_the_methods'_highest_and_lowest_ionisation_energies": [2.2e-14, 2.3e-14]}, "kT = 10 eV": {"value": 1.1e-13, "with_the_methods'_highest_and_lowest_ionisation_energies": [1.1e-13, 1.1e-13]}}, "on_G₀W₀'s_levels": {"G₀W₀_levels_[binding_eV,kinetic_eV,electrons,make-up]": [[8.4, 40.8, 2, "75% C 2p, 21% O 2p"], [9.3, 30.0, 2, "98% C 2p"], [11.7, 45.3, 4, "49% C 2p, 32% O 2p"], [12.7, 42.5, 2, "60% C 2p, 24% H 1s"], [13.0, 41.7, 2, "55% C 2p, 26% H 1s"], [13.1, 28.0, 2, "82% C 2p"], [14.4, 37.4, 4, "70% C 2p, 20% H 1s"], [15.3, 33.4, 2, "59% C 2p, 30% H 1s"], [16.1, 35.1, 2, "49% C 2p, 31% O 2p"], [16.3, 39.7, 4, "55% C 2p"], [17.8, 34.6, 2, "54% C 2p, 20% H 1s"], [19.4, 43.2, 2, "46% C 2p, 26% C 2s"], [19.8, 39.6, 2, "51% C 2p, 29% C 2s"], [22.5, 44.2, 2, "42% C 2s, 23% H 1s"], [23.7, 44.1, 4, "56% C 2s, 23% C 2p"], [26.3, 41.2, 2, "68% C 2s, 20% C 2p"], [32.5, 68.4, 2, "58% O 2s"], [280.0, 435.4, 14, "99% C 1s", "DFT's"], [523.7, 793.8, 2, "100% O 1s", "DFT's"]], "BEB_cross_section_Å²": {"10 eV": 0.4, "12 eV": 1.12, "15 eV": 2.91, "20 eV": 6.7, "30 eV": 12.6, "50 eV": 17.5, "70 eV": 18.6, "100 eV": 18.1, "200 eV": 14.5, "500 eV": 8.54, "1000 eV": 5.19}, "its_peak": {"eV": 75, "Å²": 18.6}, "BEB_rate_coefficient_for_Maxwellian_electrons_m³_per_s": {"kT = 2 eV": 6.2e-16, "kT = 3 eV": 4.3e-15, "kT = 5 eV": 2.6e-14, "kT = 10 eV": 1.3e-13}, "agreement": "Its first level, at 8.40 eV, is 1% above ωB97M-V's vertical ionisation energy. Its peak is 13% above that on Hartree–Fock's levels, and its rate at kT = 3 eV is 9% above theirs."}, "in_ωB97M-V": {"dipole_moment_D": 1.26, "mean_polarisability_Å³": 13.2}, "atoms_in_ωB97X-D3(BJ)_Å": "C 0.000 0.000 0.000; O 1.037 -0.944 0.184; C 2.320 -0.480 0.244; C 3.314 -1.454 0.427; C 4.650 -1.079 0.498; C 5.019 0.268 0.389; C 4.029 1.229 0.210; C 2.678 0.868 0.136; H 0.113 0.544 -0.954; H -0.037 0.727 0.829; H -0.938 -0.571 -0.020; H 3.009 -2.499 0.509; H 5.416 -1.847 0.640; H 6.071 0.559 0.445; H 4.301 2.285 0.124; H 1.925 1.644 -0.006", "run_times": ["ωB97X-D3(BJ) relaxations of a neutral species, with its vibrations, and its single points in four functionals and with spin–orbit coupling, and its ions at that structure, its Hartree–Fock orbitals and its dipole in small fields, in PySCF (16 atoms): 467 s on 8 vCPUs (AMD EPYC).", "ωB97X-D3(BJ) single points of a neutral and its cation, with the neutral's Hartree–Fock orbitals and G0W0 levels, in PySCF (16 atoms): 61 s on 8 vCPUs (Intel Xeon)."]}